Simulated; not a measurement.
{"formula": "LaNb2Al4", "space_group": "I4/mmm", "property": "electric field gradients and quadrupole couplings", "method": {"name": "r²SCAN", "program": "dft", "known_error": "In our tests on 74 crystals, 83 quadrupole couplings of various elements lay typically 10% from the measured ones, and within 25% four times in five, though small ones can be far off."}, "notes": ["The gradients are for atoms at rest. Vzz is the tensor's principal value of largest size. A coupling is the size of eQVzz/h, for the isotope's tabulated quadrupole moment Q (Stone, IAEA, INDC(NDS)-0833, 2021)."], "caution": "Some of these results are doubtful; see the notes after them.", "values": {"sites": {"La": {"Vzz_1e21_V_per_m2": 2.41, "asymmetry": 0.0, "isotope": "139La", "quadrupole_coupling_size_MHz": 12.0, "highest_NQR_line_MHz": 2.58}, "Nb": {"Vzz_1e21_V_per_m2": -3.06, "asymmetry": 0.0, "isotope": "93Nb", "quadrupole_coupling_size_MHz": 23.7, "highest_NQR_line_MHz": 3.94}, "Al": {"Vzz_1e21_V_per_m2": -2.65, "asymmetry": 0.43, "Vzz_axis": "at right angles to c", "isotope": "27Al", "quadrupole_coupling_size_MHz": 9.41, "highest_NQR_line_MHz": 2.73}}}, "structure": {"cell": {"a": 7.046, "c": 5.469}, "sites": [["La", "2a", 0, 0, 0], ["Nb", "4d", 0, 0.5, 0.25], ["Al", "8h", 0.308, 0.308, 0]], "relaxed_in": "r²SCAN", "starting_structure": "a calculated one from the Alexandria database"}, "ground_state": {"method": "r²SCAN", "program": "dft", "energy_above_hull_meV_per_atom": 64, "magnetic_order": "none"}, "notes_on_the_results": {"notes": ["By Löwdin's projections, Al's p orbital along the axis of Vzz holds 0.85 electrons, and the two across it 0.70 each on average. These counts move charge from anions to cations, so they compare only between sites with like neighbours, and to about 0.03 electron. In our tests an imbalance of under 0.2 electron followed the gradient poorly.", "At La and Nb, a coarser mesh of k-points may change the gradient by up to a quarter, or by 0.04 × 10²¹ V/m² where it is small."]}, "run_times": {"this_property": ["r²SCAN single point with electric field gradients (7 atoms, 2,916 k-points): 11 s on 16 vCPUs (Intel Xeon).", "r²SCAN single point with electric field gradients (7 atoms, 1,372 k-points): 23 s on 4 vCPUs (Intel Xeon).", "r²SCAN single point (7 atoms, 9×9×9 k-mesh): 23 s on 4 vCPUs (Intel Xeon).", "Together these used 6.0 vCPU-minutes."]}}